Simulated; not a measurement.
{"formula": "HfB2", "space_group": "P6/mmm", "property": "a structure, formation energy and energy above competing phases from up to four learned potentials", "method": {"name": "a look by learned potentials, starting from the crystal as relaxed in r²SCAN", "program": "UPET 0.3.1; MACE 0.3.16; ASE 3.30", "run_in": "the learned potential PET-MAD", "as_run": ["Learned potentials relaxed the crystal again, with its symmetry kept, so the structure and all values here come from their relaxations and not from DFT's. They give no moments and no gap. This is PET-MAD's structure."], "in_general": "Up to four learned potentials, and not DFT, relax the crystal, its elements and its likeliest competing phases: PET-MAD 1.6 and PET-OMATPES, which learned r²SCAN, and PET-OMat and MACE-MPA-0, which learned PBE. The first that suits it gives the values. None has dispersion or tells magnetic orders apart. For nine in ten dense, nonmagnetic crystals, volume was within 1% of r²SCAN's, and energy above competing phases within 25 meV per atom. ASE relaxes each structure, and our own scripts compare their energies. A gas is taken as a solid, with a fixed correction to r²SCAN's gas in the potentials that learned that functional."}, "notes": ["potential | learned from | space group | volume (Å³ per atom) | formation energy (eV per atom) | height above the lowest mixture (meV per atom)", "Fixed settings of the potentials' relaxations of a crystal and its competing phases, unless a run says otherwise: BFGS moves the atoms and the cell together, in steps of up to 0.15 Å, until the forces are under 0.003 eV/Å or ten energies in a row lie within 0.04 meV per atom. It stops after 300 steps, or fewer in a cell of over 20 atoms, and has then settled only if its energy moved by under 2 meV per atom in the last fifth of those steps."], "structure": {"cell": {"a": 3.136, "c": 3.479}, "sites": [["Hf", "1a", 0, 0, 0], ["B", "2d", "1/3", "2/3", 0.5]], "relaxed_in": "r²SCAN", "starting_structure": "a measured one from the Crystallography Open Database"}, "values": {"volume_in_a_learned_potential_at_its_own_relaxed_structure_in_Å³_per_atom": 9.78, "formation_energy_in_a_learned_potential_at_its_own_relaxed_structures_in_eV_per_atom": -1.082, "energy_above_competing_phases_in_a_learned_potential_at_its_own_relaxed_structures_in_meV_per_atom": -242}, "notes_on_the_results": {"notes": ["Learned potentials relaxed the crystal again, with its symmetry kept, so the structure and all values here come from their relaxations and not from DFT's. They give no moments and no gap. This is PET-MAD's structure.", "Relaxed HfB₂: space group P6/mmm, 3 atoms in the primitive cell, 9.78 Å³ per atom, 11.33 g/cm³", "{\"group\": \"P6/mmm\", \"cell\": {\"a\": 3.122, \"c\": 3.476}, \"sites\": [[\"Hf\", \"1a\", 0, 0, 0], [\"B\", \"2d\", \"1/3\", \"2/3\", 0.5]]}", "Neighbours: Hf has 12 B at 2.50 Å and 8 Hf (6 at 3.12 and 2 at 3.48 Å). B has 3 B at 1.80 Å and 6 Hf at 2.50 Å.", "PET-MAD | r²SCAN | P6/mmm | 9.78 | −1.082 | −242", "PET-OMATPES | r²SCAN | P6/mmm | 9.86 | −1.084 | −270", "PET-OMat | PBE | P6/mmm | 9.95 | −1.001 | −255", "MACE-MPA-0 | PBE | P6/mmm | 9.98 | −1.027 | −245", "Each potential's energies are on its own scale. It relaxed the elements too, and the listed phases that were likeliest to compete: 2 compounds of other formulas. In PET-MAD the energy above these competing phases is −242 meV per atom, which is the height above the mixture.", "In each potential, the lowest mixture is 79% Hf₂B₃ (from Alexandria, space group Cmcm) and 21% HfB₁₂ (from the Materials Project, space group Fm-3m), by atoms.", "Relaxing the crystal took 4 steps in PET-MAD, 4 steps in PET-OMATPES (from PET-MAD's result), 2 steps in PET-OMat and 4 steps in MACE-MPA-0."]}, "run_times": {"this_calculation": ["The learned potentials MACE-MPA-0, PET-MAD, PET-OMat and PET-OMATPES, relaxation in each, 7 runs: from 17 s (3 atoms) to 31 s (2 atoms) on 4 vCPUs, summing to 2.5 min."]}}